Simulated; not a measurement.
{"formula": "Pt2Te3S", "space_group": "C2/m", "property": "band gap", "method": {"name": "HSE06, without phonons or spin–orbit coupling, but for the values that name the coupling", "program": "dft", "known_error": "In our tests HSE06 closed several narrow gaps, of up to 0.3 eV, and an optical one of 0.75 eV. A zero can also be false where the real crystal has a lower symmetry."}, "notes": ["The calculation keeps the crystal's symmetry, so it could miss a gap that needs orbitals or charges to order, or atoms to pair."], "values": {"band_gap_eV": 0.0, "band_gap_with_spin_orbit_eV": 0.0}, "structure": {"cell": {"a": 16.14, "b": 3.861, "c": 13.281, "beta": 130.89}, "sites": [["Pt", "4i", 0.2406, 0, 0.1218], ["Pt", "4i", 0.2598, 0, 0.6356], ["Te", "4i", 0.1156, 0, 0.1879], ["Te", "4i", 0.3646, 0, 0.5425], ["Te", "4i", 0.3669, 0, 0.0577], ["S", "4i", 0.1666, 0, 0.723]], "relaxed_in": "r²SCAN+rVV10", "starting_structure": "a calculated one from the Alexandria database"}, "ground_state": {"method": "r²SCAN+rVV10", "program": "dft", "energy_above_hull_meV_per_atom": 69, "band_gap_eV": 0.0, "band_gap_with_spin_orbit_eV": 0.0, "magnetic_order": "none"}, "notes_on_the_results": {"notes": ["The valence and conduction bands overlap, by at least 0.36 eV.", "When HSE06 is made self-consistent with spin–orbit coupling, any gap is still under 0.05 eV.", "The remaining notes are on the crystal's structure and ground state.", "Spin–orbit coupling takes the ground state's density of states at the Fermi level from 0.20 to 0.25 per eV per atom."]}, "run_times": {"this_property": ["HSE06 single point with band energies (12 atoms, 54 k-points, bands at 6 k-points): 34 s on 16 vCPUs (AMD EPYC).", "HSE06 single point (12 atoms, 54 k-points): 26 s on 16 vCPUs (AMD EPYC).", "HSE06+SOC single point with band energies (12 atoms, 54 k-points, bands at 3 k-points): 6.4 min on 16 vCPUs (AMD EPYC).", "Together these used 2.0 vCPU-hours."]}}